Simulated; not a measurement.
{"formula": "KSrPrBr6", "space_group": "P-31c", "property": "refractive index and optical absorption", "method": {"name": "r²SCAN+rVV10 by independent particles, moved to HSE06's gap, without excitons, local fields, phonons or spin–orbit coupling", "program": "our DFT code", "known_error": "We have no test with 4f electrons held in the core, and in our tests on 54 other crystals with direct gaps over 1.2 eV, it missed the refractive index measured below the gap by 3% on average."}, "notes": ["The 4f electrons of Pr are held in the core, so every transition from or to them is missing, and the real crystal can absorb light below these onsets.", "The onsets rest on HSE06's gap, which is too narrow in such halides, and leave out excitons, which lower a real edge and so take back part of that error. In our tests on five, that gap lay from 1.5 eV under the measured edge of absorption to 0.3 above it.", "The remaining notes are on the crystal's structure and ground state.", "Pr is calculated as trivalent, with its 4f electrons held in the core, so their moment and levels are left out. Its PAW file is pslibrary's, regenerated with an added f projector that was set by agreement with VASP.", "The gap in r²SCAN+rVV10 is usually too narrow, but the 4f levels that are left out, above all Pr's and Tb's, can really lie inside a wide gap, and make the real one narrower still."], "values": {"refractive_index_at_long_wavelengths": 1.73, "electronic_permittivity": 2.99, "refractive_index_at_589_nm": 1.77, "refractive_index_at_589_nm_by_polarisation": {"across c": 1.77, "along c": 1.75}, "birefringence_at_long_wavelengths": 0.018, "birefringence_at_589_nm": 0.019, "abbe_number": 30, "onset_of_direct_absorption_at_1_per_μm_eV": 5.49, "onset_above_band_gap_eV": 0.14, "onset_of_direct_absorption_at_10_per_μm_eV": 5.56, "direct_absorption_at_589_nm_per_μm": 0, "efficiency_of_an_ideal_solar_cell_0.5_μm_thick_by_direct_absorption_percent": 0.0}, "structure": {"cell": {"a": 7.719, "c": 13.364}, "sites": [["K", "2b", 0, 0, 0], ["Sr", "2c", "1/3", "2/3", 0.25], ["Pr", "2d", "2/3", "1/3", 0.25], ["Br", "12i", 0.0115, 0.3668, 0.6261]], "relaxed_in": "r²SCAN+rVV10", "starting_structure": "a calculated one from the Alexandria database"}, "ground_state": {"method": "r²SCAN+rVV10", "program": "our DFT code", "energy_above_hull_meV_per_atom": 69, "magnetic_order_without_4f_moments": "none"}, "notes_on_the_results": {"notes": ["Every transition is moved up by 0.74 eV, which makes the least direct gap 5.46 eV, as in HSE06. The band gap in HSE06 is 5.35 eV, and without phonons nothing is absorbed between the two.", "The transition across r²SCAN+rVV10's least direct gap, at M, is forbidden or nearly so: its Kane energy 2|p|²/m is under 0.01 eV. The first transition at that point whose mean Kane energy is 1 eV or more lies 0.49 eV higher. But absorption is strong just above that gap, so the transition across the least direct gap doesn't describe the edge.", "The polarisations' onsets lie close together: their spread, from where one reaches 1 per μm to where all do, is 0.03 eV.", "Up to 12 eV, the mean ε₂, smoothed by 0.1 eV, has peaks of 4.0 at 6.1 eV and 5.2 at 7.8 eV."]}, "run_times": {"this_property": ["Our DFT code, HSE06 single point with band energies (18 atoms, 12 k-points, bands at 2 k-points): 69 s on 16 vCPUs (AMD EPYC).", "Our DFT code, r²SCAN+rVV10 single point with independent-particle optics (18 atoms, 48 k-points, 208 bands, k·p interpolation between the k-points): 5.0 min on 4 vCPUs (Intel Xeon).", "Our DFT code, r²SCAN+rVV10 single point with independent-particle optics (18 atoms, 48 k-points, 1 k-point for the optics, 81 empty bands): 73 s on 4 vCPUs (Intel Xeon).", "Together these used 43 vCPU-minutes."]}}